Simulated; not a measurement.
{"formula": "NaBa3N", "space_group": "P6_3/mmc", "property": "Bader charges", "method": {"name": "r²SCAN+rVV10, with Bader's analysis of the density", "program": "our DFT code", "known_error": "In our tests on over 100 crystals, our DFT code's and VASP's mean charges of an element differed by 0.01 e in the median, and by about 0.3 e at most, in perchlorates, where our DFT code's match a calculation with all the electrons."}, "notes": ["A Bader charge is not an oxidation state: in a salt it's usually smaller, and in an alloy it also counts how the atoms share the space.", "Our own script averages the atoms' charges, and gives any maximum of the density on a bond between two like atoms of a non-metal or metalloid to those atoms."], "caution": "Some of these results are doubtful; see the notes after them.", "structure": {"cell": {"a": 8.456, "c": 6.917}, "sites": [["Na", "2c", "1/3", "2/3", 0.25], ["Ba", "6h", 0.8572, 0.7144, 0.25], ["N", "2a", 0, 0, 0]], "relaxed_in": "r²SCAN+rVV10", "starting_structure": "a calculated one from the Materials Project"}, "values": {"mean_charges_e": null}, "ground_state": {"method": "r²SCAN+rVV10", "program": "our DFT code", "energy_above_hull_meV_per_atom": 0, "magnetic_order": "ferromagnetic", "kind_of_order_is_decided_in_this_method": false}, "notes_on_the_results": {"notes": ["A run for this analysis departs from the ground state's: a moment differs by 0.46 μB. So one of the two isn't converged, or they are in different states. For that reason its figures, which follow, don't count as the crystal's values.", "Bader charges, in e, as each element's mean: Na −0.17, Ba +0.67 and N −1.83.", "The atoms' regions have mean volumes, in Å³, of: Na 43.1, Ba 50.6 and N 19.3.", "The remaining notes are on the crystal's structure and ground state.", "The magnetic order is undecided, since no order with opposed spins was tried. DFT often gives a metal weak moments that the real one lacks, so this one's may not be real."]}, "run_times": {"this_property": ["Our DFT code, r²SCAN+rVV10 single point with Bader charges, 2 runs (10 atoms, 252 k-points, spin-polarised): 51 to 54 s each on 16 vCPUs (AMD EPYC)."]}}